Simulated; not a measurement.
{"formula": "Ag6TcCl12", "space_group": "R-3", "property": "electric field gradients and quadrupole couplings", "method": {"name": "r²SCAN+rVV10", "program": "dft", "known_error": "In our tests on 74 crystals, none a known magnet or with a U, 83 quadrupole couplings lay typically 10% from the measured ones, but small ones can be far off, and in four salts with nearly degenerate d orbitals Fe's Mössbauer splittings were mostly 1.6 to 3 times too large."}, "notes": ["The gradients are for atoms at rest. Vzz is the tensor's principal value of largest size. A coupling is the size of eQVzz/h, for the isotope's tabulated quadrupole moment Q (Stone, IAEA, INDC(NDS)-0833, 2021). A site's number counts its element's sites in the structure's order.", "The gradients are those of the magnetic state, whose order, uneven filling of the orbitals or slight distortion can give a site a gradient or an asymmetry that the structure's symmetry forbids. Where it makes a site's atoms differ, the largest is given. An NQR line leaves out the hyperfine field of that order, which would split it.", "The remaining notes are on the crystal's structure and ground state.", "Without a U, r²SCAN+rVV10 can turn an insulating oxide or halide with moments into a metal.", "r²SCAN+rVV10 can give a metal moments that are too large, or that the real one lacks, and can choose the wrong order."], "caution": "Some of these results are doubtful; see the notes after them.", "structure": {"cell": {"a": 11.301, "c": 11.745}, "sites": [["Ag", "18f", 0.0237, 0.2609, 0.6327], ["Tc", "3a", 0, 0, 0], ["Cl", "18f", 0.0112, 0.1993, 0.3808], ["Cl", "18f", 0.023, 0.1798, 0.884]], "relaxed_in": "r²SCAN+rVV10", "starting_structure": "a calculated one from the Alexandria database"}, "values": {"sites": {"Ag": {"Vzz_1e21_V_per_m2": -3.33, "asymmetry": 0.99}, "Tc": {"Vzz_1e21_V_per_m2": 0.16, "asymmetry": 0.0, "isotope": "99Tc", "quadrupole_coupling_size_MHz": 0.506, "highest_NQR_line_MHz": 0.084}, "Cl1": {"Vzz_1e21_V_per_m2": -10.3, "asymmetry": 0.93, "Vzz_axis": "at 78° to its shortest bond (to Ag)", "isotope": "35Cl", "quadrupole_coupling_size_MHz": 20.4, "highest_NQR_line_MHz": 11.6}, "Cl2": {"Vzz_1e21_V_per_m2": 13.3, "asymmetry": 0.61, "Vzz_axis": "towards a neighbouring Tc", "isotope": "35Cl", "quadrupole_coupling_size_MHz": 26.3, "highest_NQR_line_MHz": 13.9}}}, "ground_state": {"method": "r²SCAN+rVV10", "program": "dft", "energy_above_hull_meV_per_atom": 14, "magnetic_order": "antiferromagnetic"}, "notes_on_the_results": {"notes": ["By Löwdin's projections, Cl1's p orbital along the axis of Vzz holds 1.94 electrons, and the two across it 1.79 each on average; Cl2's p orbital along the axis of Vzz holds 1.65 electrons, and the two across it 1.88 each on average. These counts move charge from anions to cations, so they compare only between sites with like neighbours, and to about 0.03 electron. In our tests such counts followed large changes of a gradient, but not always those of about 10%.", "At Ag and Tc, a coarser mesh of k-points may change the gradient by up to a quarter, or by 0.04 × 10²¹ V/m² where it is small.", "Where the asymmetry is near 1, Vzz's sign and axis say little."]}, "run_times": {"this_property": ["r²SCAN+rVV10 single point with electric field gradients, 2 runs (38 atoms, spin-polarised): 70 s (4×4×4 k-mesh) and 89 s (5×5×5 k-mesh) on 16 vCPUs (Intel Xeon).", "r²SCAN+rVV10 single point (38 atoms, 5×5×5 k-mesh, spin-polarised): 54 s on 16 vCPUs (AMD EPYC).", "Together these used 57 vCPU-minutes."]}}